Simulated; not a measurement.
{"formula": "Pd2InTe", "space_group": "P2_1/c", "property": "electric field gradients and quadrupole couplings", "method": {"name": "r²SCAN", "program": "our DFT code", "known_error": "In our tests on 74 crystals, 83 quadrupole couplings of various elements lay typically 10% from the measured ones, and within 25% four times in five, though small ones can be far off."}, "notes": ["The gradients are for atoms at rest. Vzz is the tensor's principal value of largest size. A coupling is the size of eQVzz/h, for the isotope's tabulated quadrupole moment Q (Stone, IAEA, INDC(NDS)-0833, 2021). A site's number counts its element's sites in the structure's order.", "Spin–orbit coupling is left out, which can move the gradients at and beside In and Te. In our tests it moved some heavy elements' by next to nothing, and Bi's in Bi₂Se₃ by over half."], "caution": "Some of these results are doubtful; see the notes after them.", "values": {"sites": {"Pd1": {"Vzz_1e21_V_per_m2": -3.48, "asymmetry": 0.27, "isotope": "105Pd", "quadrupole_coupling_size_MHz": 55.5, "highest_NQR_line_MHz": 16.4}, "Pd2": {"Vzz_1e21_V_per_m2": 3.11, "asymmetry": 0.95, "isotope": "105Pd", "quadrupole_coupling_size_MHz": 49.7, "highest_NQR_line_MHz": 13.2}, "In": {"Vzz_1e21_V_per_m2": 8.9, "asymmetry": 0.25, "Vzz_axis": "at 85° to its shortest bond (to Pd)", "isotope": "115In", "quadrupole_coupling_size_MHz": 166, "highest_NQR_line_MHz": 27.6}, "Te": {"Vzz_1e21_V_per_m2": 15.7, "asymmetry": 0.25}}}, "structure": {"cell": {"a": 8.663, "b": 6.623, "c": 5.913, "beta": 98.31}, "sites": [["Pd", "4e", 0.1377, 0.2013, 0.0141], ["Pd", "4e", 0.339, 0.7083, 0.5816], ["In", "4e", 0.1024, 0.6014, 0.8171], ["Te", "4e", 0.36, 0.0705, 0.7677]], "relaxed_in": "r²SCAN", "starting_structure": "a calculated one from the Alexandria database"}, "ground_state": {"method": "r²SCAN", "program": "our DFT code", "energy_above_hull_meV_per_atom": 9, "magnetic_order": "none"}, "notes_on_the_results": {"notes": ["By Löwdin's projections, In's p orbital along the axis of Vzz holds 0.57 electrons, and the two across it 0.68 each on average. These counts move charge from anions to cations, so they compare only between sites with like neighbours, and to about 0.03 electron. In our tests an imbalance of under 0.2 electron followed the gradient poorly.", "The gradient at Pd1 and Pd2 is what is left of large parts that cancel. In our repeats of gradients over 0.3 × 10²¹ V/m² that passed our other checks, our DFT code's and VASP's sizes differed by over a quarter at 3 of 36 sites of Pd and 12 of 55 of Pt.", "At Pd1, Pd2 and Te, a coarser mesh of k-points may change the gradient by up to a quarter, or by 0.04 × 10²¹ V/m² where it is small.", "Where the asymmetry is near 1, Vzz's sign and axis say little."]}, "run_times": {"this_property": ["Our DFT code, r²SCAN single point with electric field gradients, 2 runs (16 atoms): 28 s (280 k-points) and 60 s (540 k-points) on 16 vCPUs (Intel Xeon).", "Our DFT code, r²SCAN single point (16 atoms, 280 k-points): 19 s on 16 vCPUs (AMD EPYC).", "Together these used 29 vCPU-minutes."]}}